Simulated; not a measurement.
{"formula": "BaBi2O6", "space_group": "P-31m", "property": "band gap's change with temperature", "method": {"name": "the non-adiabatic theory of Allen, Heine and Cardona, with r²SCAN's electrons and harmonic phonons from displaced atoms in a supercell", "program": "VASP 6.6.1, with our DFT code for the Born charges and the electronic permittivity; UPET 0.3.1 for the learned potentials; phonopy 4.13.0 to test the phonons; and our own scripts for the force constants, the longest polar waves and Fröhlich's estimate", "known_error": "In our tests on tetrahedral group IV, III–V and II–VI semiconductors, 12 slopes near 300 K were typically 12% off measurement, mostly too gentle, and 15 zero-point shifts 40% off (most against the values in Miglio et al., arXiv:2011.12765), mostly too large in size, but other crystals may err far more: in LiH the method missed nearly all of the gap's measured fall from 0 to 300 K."}, "notes": ["Each shift, and each change of the cell, is from the static crystal, whose atoms are at rest. A band edge's shift is positive upward in energy. The edges' wave vectors are the ground state's, and a real or warm crystal may order its valleys otherwise. Excitons, spin–orbit coupling and the phonons' anharmonicity are left out.", "The phonons were calculated in one supercell, of 54 atoms and with one wave vector for its electrons, and interpolated to a mesh of 14×14×14, with a correction for longer polar waves.", "A broadening of the levels by 20 meV leaves the polar phonons' part of the slope unsure by about 20%, and usually too steep.", "With Bi, spin–orbit coupling can change an edge and its shift.", "Fröhlich's binding, αħω, is what the field of the polar phonons alone would give a carrier at its band edge, and is only for comparison. Its mass is the square of the mean of √m over directions and over the edge's bands, a polar phonon's energy from the edge.", "A band edge's k is in the reciprocal vectors of the cell that is given.", "The remaining notes are on the crystal's structure and ground state.", "The gap in r²SCAN is typically 20 to 30% too narrow, by our tests."], "caution": "Some of these results are doubtful; see the notes after them.", "structure": {"cell": {"a": 5.606, "c": 5.779}, "sites": [["Ba", "1a", 0, 0, 0], ["Bi", "2d", "1/3", "2/3", 0.5], ["O", "6k", 0.3805, 0, 0.295]], "relaxed_in": "r²SCAN", "starting_structure": "a calculated one, made by putting other elements into a structure from the Materials Project or the Crystallography Open Database and relaxing it with the learned potential PET-OMat"}, "values": {"slope_at_300_K_meV_per_K": null, "zero_point_shift_meV": null, "shift_at_300_K_meV": null, "change_from_0_to_300_K_meV": null, "band_gap_at_300_K_in_r²SCAN_eV": null, "by_vibrations_at_a_fixed_lattice": {"slope_at_300_K_meV_per_K": -0.91, "zero_point_shift_meV": -379, "shift_at_300_K_meV": -552}, "valence_edge_at_a_fixed_lattice": {"at": "a point near k = (0.15, 0.15, 0.14)", "slope_at_300_K_meV_per_K": 0.58, "zero_point_shift_meV": 245, "shift_at_300_K_meV": 358}, "conduction_edge_at_a_fixed_lattice": {"at": "Γ", "slope_at_300_K_meV_per_K": -0.33, "zero_point_shift_meV": -133, "shift_at_300_K_meV": -193}, "frohlich_coupling": {"hole": 6.1, "electron": 2.1}, "frohlich_binding_meV": {"hole": 272, "electron": 93}, "frohlich_mass_m_e": {"hole": 4.1, "electron": 0.47}, "mean_electronic_permittivity": 4.0, "mean_static_permittivity": 11.4, "mean_polar_phonon_meV": 45, "mean_phonon_meV": 37, "rms_displacement_along_one_axis_pm": {"O": {"0 K": 6.3, "300 K": 12.0}, "Ba": {"0 K": 4.1, "300 K": 10.8}, "Bi": {"0 K": 3.1, "300 K": 9.1}}}, "ground_state": {"method": "r²SCAN", "program": "our DFT code", "energy_above_hull_meV_per_atom": 0, "band_gap_eV": 1.92, "band_gap_with_spin_orbit_eV": 1.95, "magnetic_order": "none"}, "notes_on_the_results": {"notes": ["The thermal expansion is left out, since in the learned potential PET-OMAD, which relaxes the structure in place of DFT, some modes change so steeply with strain that the approximation fails by 300 K, as it does near a soft mode or in a very anharmonic crystal.", "Taken at face value it gives a mean linear coefficient of 4.9 × 10⁻⁶/K.", "Without the expansion there are no totals, and the values at a fixed lattice aren't those of a real crystal.", "Halving that mesh moves the shifts at 0 and 300 K by 23 and 11 meV, and the slope by 0.07 meV/K.", "Another valley lies close to the valence edge, and may shift differently.", "A hole couples so strongly that it may well trap itself, which this theory leaves out.", "In VASP's runs for the vibrations, the gap between the wave vectors of the ground state's edges is 1.89 eV before any shift.", "The remaining notes are on the crystal's structure and ground state.", "Learned potentials relaxed some other structures of this formula and put them higher, and DFT didn't calculate them, so one may still be lower."]}, "run_times": {"this_property": ["Our DFT code, r²SCAN single point (9 atoms, 5×5×5 k-mesh): 7 s on 4 vCPUs (AMD EPYC).", "Our DFT code, r²SCAN DFPT permittivity and Born charges with their ground state (9 atoms, 5×5×5 k-mesh, further k-points of its own for the field's response): 10 s on 16 vCPUs (AMD EPYC).", "The learned potential PET-OMAD, relaxation, and quasi-harmonic phonons in supercells (9-atom unit cell): 2.7 min on 4 vCPUs (AMD EPYC).", "Our DFT code, r²SCAN single point with band energies, 2 runs (9 atoms, 4×4×4 k-mesh): 6 s (bands at 1 k-point) and 8 s (bands at 21 k-points) on 4 vCPUs (AMD EPYC)."]}}